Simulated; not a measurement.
{"formula": "Ba2MgB6O12", "space_group": "R-3", "property": "lattice thermal conductivity", "of": {"temperature_K": 300}, "method": {"name": "the phonons' Boltzmann equation with three-phonon, four-phonon and isotope scattering, and wave-like tunnelling between branches, on forces from r²SCAN", "program": "The DFT code, phono3py 4.13 and FourPhonon 1.3, with our own scripts for the force constants", "known_error": "In our test of r²SCAN near 300 K on 44 crystals that are bonded in three dimensions, it lay typically 13% above single crystals' measured values and 50% above polycrystals', and one in ten was off by a factor of 2."}, "notes": ["The conductivity is a mean over directions, for the perfect lattice as it is at 0 K, whether or not that survives to this temperature.", "The force constants were fitted to the forces in 68 randomly displaced supercells, with Born charges found by perturbation theory with r²SCAN.", "The strongest bonds set the cubic forces' share, which says little of a loosely held atom.", "The carriers' medians are weighted by the heat that each mode carries, and that of the free path needn't be the product of the other two. These medians follow whichever modes still carry the heat, so more scattering can raise them.", "Branches are counted from the lowest at each wavevector.", "The phonons' mesh has 225 wavevectors, and a listed mode's share of the heat is that of all its equivalent wavevectors together. The modes nearest Γ also stand for the longer waves that the mesh misses, so their shares, and those of the lowest frequencies, depend on the mesh. The four-phonon rates are sampled at random, so the lifetime and share of a mode that is scattered mostly that way can be far off.", "Tunnelling between branches is in the conductivity, and is left out of the shares of the heat and of the medians.", "The grains' walls are taken to scatter every phonon. The values by axis within one grain have the bulk crystal's tunnelling.", "An element's sites are numbered in the order in which the structure lists them.", "Wavevectors q are in the reciprocal axes of the conventional cell.", "The remaining notes are on the crystal's structure and ground state.", "The gap in r²SCAN is typically 20 to 30% too narrow, by our tests."], "caution": "Some of these results are doubtful; see the notes after them.", "values": {"conductivity_W_per_m_K": 2.7, "conductivity_by_axis_W_per_m_K": {"a": 2.9, "b": 2.9, "c": 2.2}, "isotopically_pure_conductivity_W_per_m_K": 2.7, "conductivity_in_100_nm_grains_W_per_m_K": 2.0, "conductivity_by_axis_within_one_100_nm_grain_W_per_m_K": {"a": 2.4, "b": 2.4, "c": 1.4}, "frequency_below_which_heat_is_carried_in_100_nm_grains_cm-1": {"50%": 69, "90%": 180}, "percent_of_heat_by_the_lowest_three_branches_in_100_nm_grains": 77, "lattice_thermal_diffusivity_mm2_per_s": 1.2, "isochoric_heat_capacity_MJ_per_m3_K": 2.16, "heat_carriers": {"median_free_path_nm": 29, "median_speed_km_per_s": 3.1, "median_lifetime_ps": 7.0, "percent_of_heat_capacity_that_carries_half_the_heat": 0.61}, "frequency_below_which_heat_is_carried_cm-1": {"50%": 58, "90%": 149}, "percent_of_heat_by_frequency_cm-1": {"0 to 40": 22, "40 to 60": 30, "60 to 80": 30, "80 to 100": 3, "100 to 120": 3, "120 to 140": 1, "140 to 160": 3, "160 to 180": 1, "180 to 200": 3, "over 200": 4}, "percent_of_heat_by_branch": {"1": 23, "2": 31, "3": 29, "4": 1, "5": 1, "6": 2, "7 to 63": 13}, "modes_that_carry_the_most_heat": [{"branch": 3, "at": "q = (1/5, 0, 0)", "equivalent_wavevectors": 6, "frequency_cm-1": 72, "speed_km_per_s": 5.7, "lifetime_ps": 7.3, "percent_of_heat": 9.1}, {"branch": 3, "at": "q = (0, 0, 1/3)", "equivalent_wavevectors": 2, "frequency_cm-1": 30, "speed_km_per_s": 4.4, "lifetime_ps": 62, "percent_of_heat": 8.9}, {"branch": 2, "at": "q = (1/5, 0, 0)", "equivalent_wavevectors": 6, "frequency_cm-1": 45, "speed_km_per_s": 3.7, "lifetime_ps": 13, "percent_of_heat": 6.8}, {"branch": 2, "at": "q = (0, 1/5, 1/3)", "equivalent_wavevectors": 6, "frequency_cm-1": 43, "speed_km_per_s": 3.6, "lifetime_ps": 15, "percent_of_heat": 5.9}, {"branch": 1, "at": "q = (0, 1/5, 1/3)", "equivalent_wavevectors": 6, "frequency_cm-1": 33, "speed_km_per_s": 3.1, "lifetime_ps": 18, "percent_of_heat": 5.4}, {"branch": 3, "at": "q = (0, 1/5, 1/3)", "equivalent_wavevectors": 6, "frequency_cm-1": 75, "speed_km_per_s": 4.9, "lifetime_ps": 6.3, "percent_of_heat": 4.6}, {"branch": 2, "at": "q = (1/5, 0, 1/3)", "equivalent_wavevectors": 6, "frequency_cm-1": 50, "speed_km_per_s": 3.5, "lifetime_ps": 9.1, "percent_of_heat": 3.5}, {"branch": 3, "at": "q = (1/5, 0, 1/3)", "equivalent_wavevectors": 6, "frequency_cm-1": 70, "speed_km_per_s": 5.3, "lifetime_ps": 3.8, "percent_of_heat": 3.3}], "heat_capacity_weighted_anharmonic_linewidth_percent_of_frequency": 3.4, "that_linewidth_without_four_phonon_scattering_percent": 1.9, "cubic_forces_at_classical_thermal_displacements_percent_of_harmonic": 13, "four_phonon_percent_of_heat_carrying_phonons_scattering": 16, "tunnelling_percent_of_conductivity": 11}, "structure": {"cell": {"a": 7.079, "c": 16.611}, "sites": [["Ba", "6c", 0, 0, 0.2114], ["Mg", "3a", 0, 0, 0], ["B", "18f", 0.0563, 0.2245, 0.5885], ["O", "18f", 0.005, 0.7674, 0.0794], ["O", "18f", 0.0534, 0.2153, 0.4113]], "relaxed_in": "r²SCAN", "starting_structure": "a measured one from the Crystallography Open Database"}, "ground_state": {"method": "r²SCAN", "program": "dft", "energy_above_hull_meV_per_atom": 0, "magnetic_order": "none"}, "notes_on_the_results": {"notes": ["The conductivity would be 26% higher without four-phonon scattering, and unchanged in the relaxation-time approximation.", "Our own correction for the longest sound waves, which phono3py's mesh samples poorly, gives 17% of the conductivity.", "Tunnelling isn't calculated again for the mean values without four-phonon scattering, with one isotope of each element and in grains, but is held at 0.29 W/(m K).", "By the fitted force constants, the lowest optical mode at Γ is 97 cm⁻¹, moving the atoms mostly along c, with 98% of its kinetic energy on Ba; and the lowest mode of the waves that double the cell, at q = (0, 0, 3/2), is 49 cm⁻¹, moving the atoms mostly perpendicular to c, with 72% of its kinetic energy on Ba and 21% on O (12% on O2).", "The widths and the four-phonon share may be too high, and the conductivity too low, since the crystal has stiff bonds, with phonons up to 1549 cm⁻¹, and where such bonds swing, as in a molecular ion, this method can overstate four-phonon scattering.", "A separate calculation of its harmonic spectrum, by frozen waves, found no imaginary mode at its own wavevectors."]}, "run_times": {"this_property": ["Drawing of randomly displaced supercells: 2 s on 4 vCPUs (AMD EPYC).", "r²SCAN single point, 48 runs: from 7 s (105 atoms, 2 k-points) to 16 s (105 atoms, 4 k-points) on 16 vCPUs (AMD EPYC), summing to 8.7 min.", "r²SCAN single point, 24 runs: from 13 s to 17 s (both of those: 63 atoms, 4 k-points) on 4 vCPUs (AMD EPYC), summing to 5.9 min.", "r²SCAN DFPT permittivity and Born charges with their ground state (21 atoms, 50 k-points, further k-points of its own for the field's response): 9 s on 16 vCPUs (AMD EPYC).", "phono3py and FourPhonon, phonon Boltzmann transport with three-phonon scattering and randomly sampled four-phonon processes, after a fit of force constants to given forces (21 atoms, 225 three-phonon q-points): 2.8 min on 16 vCPUs (AMD EPYC).", "Together these used 3.5 vCPU-hours."]}}